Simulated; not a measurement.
{"formula": "LuCuO2", "space_group": "R-3m", "property": "surface energy and band edges", "of": {"face": "(0 1 -1 5)", "termination": "half a plane of Cu, with LuO2 at 1.12 Å beneath it as cut"}, "method": {"name": "r²SCAN on a slab, with HSE06 for the band edges that are marked so", "program": "dft", "known_error": "In our tests on ten faces, ionisation energies were on average 0.4 eV off in HSE06 and 0.8 in r²SCAN, and up to 1.1 and 1.7 too low (MgO), and seven faces' affinities 0.3 and 0.4 eV off on average, and up to 0.9 and 1.2; the surface energy is untested."}, "notes": ["The band edges are the crystal's own, and leave out the face's states in the gap.", "The cut leaves half of one plane on each side, and a face that ends in a whole plane can have very different values.", "The cut breaks 7.7 Lu–O (2.23 Å) and 3.9 Cu–O (1.82 Å) bonds per nm², for the two new faces together.", "The slab is bare and stoichiometric. A learned potential (PET-OMat) chose its cut and starting positions, from which r²SCAN relaxed it, with its middle held. A reconstruction may have been missed.", "The remaining notes are on the crystal's structure and ground state.", "r²SCAN binds monovalent Cu in oxides too weakly against divalent Cu and the metal, by about 0.1 eV for each Cu atom in our test against measurement. So it makes Cu₂O unstable against CuO and Cu, though the real one is stable.", "r²SCAN puts Cu's and Ag's filled d levels too high, so such a compound's gap is typically 0.8 to 1.5 eV too narrow, and can close."], "caution": "Some of these results are doubtful; see the notes after them.", "structure": {"cell": {"a": 3.427, "c": 17.074}, "sites": [["Lu", "3a", 0, 0, 0], ["Cu", "3b", 0, 0, 0.5], ["O", "6c", 0, 0, 0.3937]], "relaxed_in": "r²SCAN", "starting_structure": "a calculated one, made by putting other elements into a structure from the Materials Project or the Crystallography Open Database and relaxing it with the learned potential PET-OMat", "slab": {"atoms": 80, "thickness_A": 22.4, "surface_cell": {"a": 6.85, "b": 7.73, "gamma": 77.2}}}, "values": {"surface_energy_J_per_m2": 1.22, "ionisation_energy_eV": 4.59, "electron_affinity_eV": 1.84, "ionisation_energy_hse06_eV": 5.2, "electron_affinity_hse06_eV": 1.29, "gap_at_face_eV": 1.89, "empty_surface_states_below_conduction_bottom_eV": 0.86, "tensile_surface_stress_averaged_over_directions_N_per_m": 1.0, "outer_atoms_move_out_from_slab_middle_A": {"Cu": -0.96}}, "ground_state": {"method": "r²SCAN", "program": "dft", "energy_above_hull_meV_per_atom": 31, "magnetic_order": "none"}, "notes_on_the_results": {"notes": ["Relaxing moves Cu atoms by up to 1.1 Å, so the values are of a face that has rearranged, and may no longer end as it was cut.", "Another cut of this face gives 1.25 J/m²."]}, "run_times": {"this_property": ["The learned potential PET-OMat, first guess at the structure, which DFT may not use (4 atoms): 12 s on 4 vCPUs (AMD EPYC).", "The learned potential PET-OMat, screening and relaxations of candidate slabs, 3 runs (at most 128 atoms): from 40 s (1 face) to 3.6 min (12 faces) on 16 vCPUs, summing to 5.3 min.", "r²SCAN relaxation in a fixed cell (24 atoms, 15 k-points, cell with vacuum, 5 steps): 43 s on 4 vCPUs (Intel Xeon Platinum 8488C).", "r²SCAN relaxation in a fixed cell, 6 runs (cell with vacuum): from 7 s (28 atoms, 9 k-points, 4 steps) to 80 s (80 atoms, 10 k-points, 7 steps) on 16 vCPUs, summing to 2.8 min.", "r²SCAN relaxation in a fixed cell (56 atoms, 9 k-points, cell with vacuum, 5 steps): 4 s on one H100 GPU.", "r²SCAN single point, 10 runs: from 5 s (8 atoms, 99 k-points) to 62 s (28 atoms, 16 k-points, cell with vacuum) on 4 vCPUs, summing to 4.6 min.", "r²SCAN single point, 6 runs (cell with vacuum): from 9 s (56 atoms, 4 k-points) to 2.8 min (80 atoms, 12 k-points) on 16 vCPUs, summing to 4.7 min.", "r²SCAN single point with band energies, 4 runs (cell with vacuum): from 34 s (32 atoms, 24 k-points, bands at 28 k-points) to 2.3 min (80 atoms, 9 k-points, bands at 20 k-points) on 16 vCPUs (Intel Xeon), summing to 5.8 min.", "r²SCAN single point with band energies, 2 runs (4 atoms, bands at 1 k-point): 6 s (196 k-points) and 6 s (108 k-points) on 4 vCPUs (Intel Xeon).", "HSE06 single point with band energies (4 atoms, 196 k-points, bands at 2 k-points): 6 s on 16 vCPUs (AMD EPYC).", "HSE06 single point with band energies (4 atoms, 196 k-points, bands at 1 k-point): 9 s on 16 vCPUs (AMD EPYC).", "HSE06 single point, 4 runs (cell with vacuum): from 17 s (28 atoms, 6 k-points) to 1.9 min (56 atoms, 4 k-points) on 16 vCPUs, summing to 3.7 min.", "Together these used 6.4 vCPU-hours and 4 s of an H100.", "These runs were for 4 cuts of its faces together."]}}